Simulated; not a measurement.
{"material": "amorphous Y₀.₇Ba₀.₃O₁.₃₅ on GaN", "family": "amorphous insulators on GaN and silicon carbide", "design": {"channel": "GaN", "host": "Y", "guest": "Ba", "share": 0.3, "nitrogen": 0}, "what": "one periodic stack of amorphous Y₀.₇Ba₀.₃O₁.₃₅ and GaN(0001), with two interfaces", "formula": "Ba13Ga120Y30H18N120O67", "method": "Quenched from the melt with the learned potential PET-MAD, and partly relaxed in r²SCAN with the channel's inner planes held. The barriers use this stack's line-up, HSE06 edges for the channel, and dielectric-dependent PBE0 edges for the vibrating glass. The channel is two mirrored halves, whose backs are capped with hydrogen and face each other across a gap.", "check_against_measurements": {"summary": "Barriers for holes were compared with 18 photoemission values from three groups, mostly of simple oxides on GaN. A change of insulator within one group's values was 0.63 eV off, against 1.03 eV for predicting no change, but among the metal oxides alone it was hardly better than predicting no change. Barriers for electrons failed the same check (1.6 eV off, no better than no change), and oxynitrides, the interface's own dipole and the other properties are unchecked.", "properties": {"barrier for holes": {"bar": "missed, with an error in a change of 0.63 eV, where 0.5 was allowed and predicting no change gives 1.03", "least_change_taken_as_resolved": "0.65 eV"}}, "failed": {"barrier for electrons": "an error in a change of 1.63 eV, against a bar of 0.50 and 1.60 for predicting no change"}}, "known_limit": "Against 12 measured cases on GaN and SiC, ten of this method's conduction edges were within about 0.8 eV, as often high as low. MgO's was about 3 eV too low, and that of an oxide of Al and Ti 1.5 eV too high. So a change in the barrier for electrons between insulators was no better than predicting none.", "caveats": ["By our own rule, a cell is partly crystallised if its cations' strongest Bragg peak is over half a perfect crystal's. Glassy ones have 0.15 to 0.4 of it, and some lie between.", "The hybrid's gaps of these glasses can miss those of real films by about 2 eV either way. Silica's is 9.9 eV against a measured 8.9 (Afanas'ev and Stesmans, 2000), and MgO's barriers on GaN are 2.3 eV for holes and 0.1 for electrons, against a measured 1.2 and 2.8 (Supardan and colleagues, 2019)."], "quench_ps": 13.8, "partly_crystallised": false, "strongest_bragg_peak_of_the_cations": 0.274, "barriers_ev": {"electrons": 1.531, "holes": 0.47}, "r2scan_gap_at_one_k_point_ev": 1.593, "largest_force_left_ev_angstrom": 0.55, "structure_from_learned_potential": {"lattice_angstrom": [[9.567, 5.524, 0.0], [-9.567, 5.524, 0.0], [0.0, 0.0, 49.22]], "sites_fractional": [["Ga", 0.0068, 0.5024, 0.572], ["Ga", 0.1703, 0.831, 0.5704], ["Ga", 0.0073, 0.0012, 0.5706], ["Ga", 0.1688, 0.3358, 0.5694], ["Ga", 0.3403, 0.6658, 0.572], ["Ga", 0.3434, 0.1667, 0.5702], ["Ga", 0.4975, 0.4928, 0.5711], ["Ga", 0.6706, 0.8339, 0.5704], ["Ga", 0.5044, 0.0003, 0.5615], ["Ga", 0.6738, 0.3357, 0.5705], ["Ga", 0.8275, 0.6604, 0.5717], ["Ga", 0.8392, 0.1698, 0.569], ["N", 0.174, 0.6672, 0.5578], ["N", 0.3355, 0.9981, 0.5562], ["N", 0.1736, 0.167, 0.5579], ["N", 0.3367, 0.4999, 0.5568], ["N", 0.504, 0.8328, 0.5567], ["N", 0.5062, 0.3327, 0.5569], ["N", 0.6636, 0.6637, 0.5577], ["N", 0.8394, 0.0003, 0.5575], ["N", 0.6708, 0.168, 0.5561], ["N", 0.8397, 0.5018, 0.5576], ["N", 0.0003, 0.8307, 0.5584], ["N", 0.0033, 0.336, 0.5564], ["Ga", 0.1674, 0.666, 0.518], ["Ga", 0.3313, 0.9997, 0.5162], ["Ga", 0.1673, 0.1668, 0.5177], ["Ga", 0.3341, 0.5001, 0.5175], ["Ga", 0.5, 0.8303, 0.5165], ["Ga", 0.501, 0.3339, 0.5174], ["Ga", 0.6662, 0.6655, 0.5179], ["Ga", 0.8343, 0.9998, 0.5175], ["Ga", 0.6693, 0.1694, 0.5161], ["Ga", 0.835, 0.5009, 0.5179], ["Ga", 0.9992, 0.8324, 0.518], ["Ga", 0.001, 0.3348, 0.5172], ["N", 0.0, 0.5, 0.5043], ["N", 0.1667, 0.8333, 0.5043], ["N", 0.0, 0.0, 0.5043], ["N", 0.1667, 0.3333, 0.5043], ["N", 0.3333, 0.6667, 0.5043], ["N", 0.3333, 0.1667, 0.5043], ["N", 0.5, 0.5, 0.5043], ["N", 0.6667, 0.8333, 0.5043], ["N", 0.5, 0.0, 0.5043], ["N", 0.6667, 0.3333, 0.5043], ["N", 0.8333, 0.6667, 0.5043], ["N", 0.8333, 0.1667, 0.5043], ["Ga", 0.0, 0.5, 0.4645], ["Ga", 0.1667, 0.8333, 0.4645], ["Ga", 0.0, 0.0, 0.4645], ["Ga", 0.1667, 0.3333, 0.4645], ["Ga", 0.3333, 0.6667, 0.4645], ["Ga", 0.3333, 0.1667, 0.4645], ["Ga", 0.5, 0.5, 0.4645], ["Ga", 0.6667, 0.8333, 0.4645], ["Ga", 0.5, 0.0, 0.4645], ["Ga", 0.6667, 0.3333, 0.4645], ["Ga", 0.8333, 0.6667, 0.4645], ["Ga", 0.8333, 0.1667, 0.4645], ["N", 0.1667, 0.6667, 0.4515], ["N", 0.3333, 1.0, 0.4515], ["N", 0.1667, 0.1667, 0.4515], ["N", 0.3333, 0.5, 0.4515], ["N", 0.5, 0.8333, 0.4515], ["N", 0.5, 0.3333, 0.4515], ["N", 0.6667, 0.6667, 0.4515], ["N", 0.8333, 1.0, 0.4515], ["N", 0.6667, 0.1667, 0.4515], ["N", 0.8333, 0.5, 0.4515], ["N", 0.0, 0.8333, 0.4515], ["N", 1.0, 0.3333, 0.4515], ["Ga", 0.1667, 0.6667, 0.4117], ["Ga", 0.3333, 1.0, 0.4117], ["Ga", 0.1667, 0.1667, 0.4117], ["Ga", 0.3333, 0.5, 0.4117], ["Ga", 0.5, 0.8333, 0.4117], ["Ga", 0.5, 0.3333, 0.4117], ["Ga", 0.6667, 0.6667, 0.4117], ["Ga", 0.8333, 1.0, 0.4117], ["Ga", 0.6667, 0.1667, 0.4117], ["Ga", 0.8333, 0.5, 0.4117], ["Ga", 0.0, 0.8333, 0.4117], ["Ga", 1.0, 0.3333, 0.4117], ["N", 0.0, 0.5, 0.3987], ["N", 0.1667, 0.8333, 0.3987], ["N", 0.0, 0.0, 0.3987], ["N", 0.1667, 0.3333, 0.3987], ["N", 0.3333, 0.6667, 0.3987], ["N", 0.3333, 0.1667, 0.3987], ["N", 0.5, 0.5, 0.3987], ["N", 0.6667, 0.8333, 0.3987], ["N", 0.5, 0.0, 0.3987], ["N", 0.6667, 0.3333, 0.3987], ["N", 0.8333, 0.6667, 0.3987], ["N", 0.8333, 0.1667, 0.3987], ["Ga", 0.0, 0.5, 0.359], ["Ga", 0.1667, 0.8333, 0.359], ["Ga", 0.0, 0.0, 0.359], ["Ga", 0.1667, 0.3333, 0.359], ["Ga", 0.3333, 0.6667, 0.359], ["Ga", 0.3333, 0.1667, 0.359], ["Ga", 0.5, 0.5, 0.359], ["Ga", 0.6667, 0.8333, 0.359], ["Ga", 0.5, 0.0, 0.359], ["Ga", 0.6667, 0.3333, 0.359], ["Ga", 0.8333, 0.6667, 0.359], ["Ga", 0.8333, 0.1667, 0.359], ["N", 0.1667, 0.6667, 0.346], ["N", 0.3333, 1.0, 0.346], ["N", 0.1667, 0.1667, 0.346], ["N", 0.3333, 0.5, 0.346], ["N", 0.5, 0.8333, 0.346], ["N", 0.5, 0.3333, 0.346], ["N", 0.6667, 0.6667, 0.346], ["N", 0.8333, 1.0, 0.346], ["N", 0.6667, 0.1667, 0.346], ["N", 0.8333, 0.5, 0.346], ["N", 0.0, 0.8333, 0.346], ["N", 1.0, 0.3333, 0.346], ["H", 0.3333, 1.0, 0.3253], ["H", 0.1667, 0.1667, 0.3253], ["H", 0.3333, 0.5, 0.3253], ["H", 0.5, 0.8333, 0.3253], ["H", 0.6667, 0.6667, 0.3253], ["H", 0.6667, 0.1667, 0.3253], ["H", 0.8333, 0.5, 0.3253], ["H", 0.0, 0.8333, 0.3253], ["H", 1.0, 0.3333, 0.3253], ["Ga", 0.9867, 0.4883, 0.0007], ["Ga", 0.1731, 0.8303, 0.9973], ["Ga", 0.0093, 0.0025, 0.0082], ["Ga", 0.1676, 0.3449, 0.9954], ["Ga", 0.3382, 0.6657, 0.9994], ["Ga", 0.3322, 0.1679, 0.9985], ["Ga", 0.5017, 0.5017, 0.9976], ["Ga", 0.6726, 0.8513, 0.0008], ["Ga", 0.498, 0.0019, 0.0097], ["Ga", 0.664, 0.3336, 0.999], ["Ga", 0.8334, 0.6711, 0.9988], ["Ga", 0.8203, 0.1443, 0.9997], ["N", 0.1641, 0.6588, 0.0118], ["N", 0.3294, 0.9995, 0.0137], ["N", 0.1697, 0.1768, 0.012], ["N", 0.3354, 0.4998, 0.0126], ["N", 0.5, 0.8349, 0.0144], ["N", 0.4984, 0.3333, 0.0127], ["N", 0.6668, 0.6765, 0.0112], ["N", 0.8428, 0.9987, 0.0165], ["N", 0.6683, 0.1681, 0.0136], ["N", 0.8271, 0.5019, 0.0134], ["N", 0.0078, 0.8334, 0.0124], ["N", 0.9894, 0.3197, 0.0113], ["Ga", 0.1666, 0.6654, 0.0518], ["Ga", 0.3297, 0.9999, 0.0537], ["Ga", 0.1698, 0.1716, 0.0528], ["Ga", 0.3338, 0.4994, 0.052], ["Ga", 0.4994, 0.8304, 0.0542], ["Ga", 0.5002, 0.3341, 0.052], ["Ga", 0.6662, 0.6671, 0.0517], ["Ga", 0.8333, 0.0, 0.055], ["Ga", 0.6699, 0.1703, 0.0538], ["Ga", 0.8325, 0.5002, 0.0526], ["Ga", 0.0006, 0.8305, 0.0531], ["Ga", 0.9998, 0.3313, 0.0517], ["N", 0.0, 0.5, 0.0658], ["N", 0.1667, 0.8333, 0.0658], ["N", 0.0, 0.0, 0.0658], ["N", 0.1667, 0.3333, 0.0658], ["N", 0.3333, 0.6667, 0.0658], ["N", 0.3333, 0.1667, 0.0658], ["N", 0.5, 0.5, 0.0658], ["N", 0.6667, 0.8333, 0.0658], ["N", 0.5, 0.0, 0.0658], ["N", 0.6667, 0.3333, 0.0658], ["N", 0.8333, 0.6667, 0.0658], ["N", 0.8333, 0.1667, 0.0658], ["Ga", 0.0, 0.5, 0.1055], ["Ga", 0.1667, 0.8333, 0.1055], ["Ga", 0.0, 0.0, 0.1055], ["Ga", 0.1667, 0.3333, 0.1055], ["Ga", 0.3333, 0.6667, 0.1055], ["Ga", 0.3333, 0.1667, 0.1055], ["Ga", 0.5, 0.5, 0.1055], ["Ga", 0.6667, 0.8333, 0.1055], ["Ga", 0.5, 0.0, 0.1055], ["Ga", 0.6667, 0.3333, 0.1055], ["Ga", 0.8333, 0.6667, 0.1055], ["Ga", 0.8333, 0.1667, 0.1055], ["N", 0.1667, 0.6667, 0.1185], ["N", 0.3333, 1.0, 0.1185], ["N", 0.1667, 0.1667, 0.1185], ["N", 0.3333, 0.5, 0.1185], ["N", 0.5, 0.8333, 0.1185], ["N", 0.5, 0.3333, 0.1185], ["N", 0.6667, 0.6667, 0.1185], ["N", 0.8333, 1.0, 0.1185], ["N", 0.6667, 0.1667, 0.1185], ["N", 0.8333, 0.5, 0.1185], ["N", 0.0, 0.8333, 0.1185], ["N", 1.0, 0.3333, 0.1185], ["Ga", 0.1667, 0.6667, 0.1583], ["Ga", 0.3333, 1.0, 0.1583], ["Ga", 0.1667, 0.1667, 0.1583], ["Ga", 0.3333, 0.5, 0.1583], ["Ga", 0.5, 0.8333, 0.1583], ["Ga", 0.5, 0.3333, 0.1583], ["Ga", 0.6667, 0.6667, 0.1583], ["Ga", 0.8333, 1.0, 0.1583], ["Ga", 0.6667, 0.1667, 0.1583], ["Ga", 0.8333, 0.5, 0.1583], ["Ga", 0.0, 0.8333, 0.1583], ["Ga", 1.0, 0.3333, 0.1583], ["N", 0.0, 0.5, 0.1713], ["N", 0.1667, 0.8333, 0.1713], ["N", 0.0, 0.0, 0.1713], ["N", 0.1667, 0.3333, 0.1713], ["N", 0.3333, 0.6667, 0.1713], ["N", 0.3333, 0.1667, 0.1713], ["N", 0.5, 0.5, 0.1713], ["N", 0.6667, 0.8333, 0.1713], ["N", 0.5, 0.0, 0.1713], ["N", 0.6667, 0.3333, 0.1713], ["N", 0.8333, 0.6667, 0.1713], ["N", 0.8333, 0.1667, 0.1713], ["Ga", 0.0, 0.5, 0.2111], ["Ga", 0.1667, 0.8333, 0.2111], ["Ga", 0.0, 0.0, 0.2111], ["Ga", 0.1667, 0.3333, 0.2111], ["Ga", 0.3333, 0.6667, 0.2111], ["Ga", 0.3333, 0.1667, 0.2111], ["Ga", 0.5, 0.5, 0.2111], ["Ga", 0.6667, 0.8333, 0.2111], ["Ga", 0.5, 0.0, 0.2111], ["Ga", 0.6667, 0.3333, 0.2111], ["Ga", 0.8333, 0.6667, 0.2111], ["Ga", 0.8333, 0.1667, 0.2111], ["N", 0.1667, 0.6667, 0.2241], ["N", 0.3333, 1.0, 0.2241], ["N", 0.1667, 0.1667, 0.2241], ["N", 0.3333, 0.5, 0.2241], ["N", 0.5, 0.8333, 0.2241], ["N", 0.5, 0.3333, 0.2241], ["N", 0.6667, 0.6667, 0.2241], ["N", 0.8333, 1.0, 0.2241], ["N", 0.6667, 0.1667, 0.2241], ["N", 0.8333, 0.5, 0.2241], ["N", 0.0, 0.8333, 0.2241], ["N", 1.0, 0.3333, 0.2241], ["H", 0.3333, 1.0, 0.2448], ["H", 0.1667, 0.1667, 0.2448], ["H", 0.3333, 0.5, 0.2448], ["H", 0.5, 0.8333, 0.2448], ["H", 0.6667, 0.6667, 0.2448], ["H", 0.6667, 0.1667, 0.2448], ["H", 0.8333, 0.5, 0.2448], ["H", 0.0, 0.8333, 0.2448], ["H", 1.0, 0.3333, 0.2448], ["Y", 0.5467, 0.3372, 0.6365], ["Ba", 0.0655, 0.1859, 0.7582], ["O", 0.999, 0.0401, 0.9093], ["O", 0.9564, 0.4719, 0.9643], ["Y", 0.6354, 0.8335, 0.7496], ["O", 0.4843, 0.4648, 0.6087], ["Y", 0.7, 0.1824, 0.7556], ["O", 0.6273, 0.107, 0.8048], ["O", 0.3511, 0.4338, 0.7756], ["O", 0.4507, 0.1089, 0.9116], ["Ba", 0.4995, 0.9432, 0.9405], ["O", 0.0624, 0.5276, 0.849], ["O", 0.1687, 0.3385, 0.6066], ["Y", 0.284, 0.5737, 0.7506], ["O", 0.801, 0.0856, 0.862], ["Y", 0.409, 0.5639, 0.9305], ["O", 0.3713, 0.6656, 0.6085], ["O", 0.1542, 0.8475, 0.6623], ["O", 0.0419, 0.0921, 0.7041], ["Y", 0.6772, 0.1138, 0.6888], ["Y", 0.2101, 0.2004, 0.6296], ["O", 0.151, 0.5842, 0.781], ["Y", 0.4749, 0.2911, 0.9367], ["Y", 0.8838, 0.8827, 0.6993], ["Ba", 0.3202, 0.0904, 0.7069], ["O", 0.4046, 0.8082, 0.8524], ["O", 0.6544, 0.3161, 0.9623], ["Ba", 0.7832, 0.8349, 0.9305], ["O", 0.006, 0.6234, 0.9136], ["O", 0.5483, 0.7689, 0.9108], ["O", 0.855, 0.1598, 0.6611], ["O", 0.308, 0.1401, 0.9627], ["Y", 0.4534, 0.7875, 0.6946], ["Y", 0.8711, 0.8345, 0.7927], ["O", 0.4808, 0.9551, 0.667], ["O", 0.0325, 0.4781, 0.6668], ["O", 0.6571, 0.36, 0.7639], ["O", 0.6867, 0.906, 0.7056], ["Ba", 0.8455, 0.5916, 0.8672], ["O", 0.2383, 0.5779, 0.9091], ["O", 0.345, 0.3548, 0.9109], ["O", 0.0301, 0.9432, 0.7633], ["O", 0.2088, 0.8255, 0.9613], ["O", 0.1957, 0.4056, 0.7197], ["Y", 0.1496, 0.6147, 0.9453], ["Ba", 0.1681, 0.8132, 0.7645], ["O", 0.9811, 0.006, 0.8246], ["Y", 0.9233, 0.9896, 0.8678], ["O", 0.9792, 0.2807, 0.8002], ["Ba", 0.7251, 0.452, 0.7042], ["Y", 0.8527, 0.3347, 0.6336], ["Y", 0.3408, 0.9736, 0.6376], ["O", 0.6881, 0.3293, 0.6073], ["O", 0.6834, 0.2917, 0.6644], ["Y", 0.5695, 0.7488, 0.8625], ["Y", 0.2035, 0.5126, 0.6337], ["O", 0.5122, 0.4962, 0.9609], ["Y", 0.0284, 0.2835, 0.6917], ["Ba", 0.4821, 0.2362, 0.8061], ["O", 0.0212, 0.0103, 0.6105], ["Y", 0.4576, 0.3586, 0.8719], ["O", 0.2058, 0.339, 0.6613], ["Ba", 0.1758, 0.9615, 0.9201], ["Ba", 0.221, 0.4443, 0.8212], ["O", 0.4813, 0.629, 0.7239], ["Y", 0.814, 0.0866, 0.8151], ["Y", 0.1608, 0.9531, 0.8325], ["O", 0.9828, 0.7461, 0.8109], ["O", 0.9318, 0.7076, 0.7064], ["Y", 0.089, 0.6727, 0.6892], ["O", 0.1279, 0.8456, 0.8701], ["O", 0.7044, 0.6932, 0.7637], ["O", 0.8373, 0.1738, 0.6057], ["O", 0.6706, 0.8448, 0.6078], ["O", 0.7183, 0.9933, 0.9724], ["O", 0.0239, 0.5037, 0.6093], ["Y", 0.5373, 0.4805, 0.7544], ["O", 0.653, 0.8489, 0.8205], ["O", 0.5426, 0.07, 0.726], ["Y", 0.4674, 0.8799, 0.8084], ["O", 0.3748, 0.6935, 0.9628], ["O", 0.574, 0.5071, 0.664], ["O", 0.18, 0.8466, 0.6074], ["O", 0.4626, 0.3497, 0.7178], ["Y", 0.836, 0.011, 0.6298], ["Y", 0.1953, 0.6864, 0.8744], ["O", 0.1775, 0.3991, 0.96], ["O", 0.7857, 0.0291, 0.7689], ["O", 0.8059, 0.6553, 0.6089], ["O", 0.6508, 0.4475, 0.9074], ["O", 0.7768, 0.7814, 0.8769], ["O", 0.3182, 0.9617, 0.805], ["O", 0.841, 0.2596, 0.7193], ["O", 0.3529, 0.1626, 0.6583], ["O", 0.6295, 0.3526, 0.8483], ["O", 0.4016, 0.6342, 0.6636], ["Ba", 0.0827, 0.2943, 0.9137], ["O", 0.3628, 0.1571, 0.6074], ["Y", 0.9855, 0.8024, 0.6295], ["Y", 0.3852, 0.4555, 0.6911], ["Y", 0.8132, 0.5107, 0.9389], ["O", 0.2568, 0.7247, 0.7171], ["O", 0.845, 0.6902, 0.9622], ["O", 0.4435, 0.7883, 0.7685], ["Y", 0.5644, 0.6528, 0.6321], ["Ba", 0.5871, 0.1216, 0.8684], ["Ba", 0.9203, 0.4793, 0.8041], ["O", 0.4482, 0.5304, 0.8553], ["O", 0.8532, 0.8548, 0.6563], ["O", 0.3056, 0.1743, 0.8479]]}, "structure_after_r2scan": {"lattice_angstrom": [[9.567, 5.524, 0.0], [-9.567, 5.524, 0.0], [0.0, 0.0, 49.22]], "sites_fractional": [["Ga", 0.0032, 0.5009, 0.5719], ["Ga", 0.1675, 0.8314, 0.5714], ["Ga", 0.0034, 0.001, 0.5712], ["Ga", 0.1677, 0.3363, 0.5693], ["Ga", 0.3377, 0.6651, 0.5717], ["Ga", 0.34, 0.1674, 0.5708], ["Ga", 0.497, 0.4944, 0.5711], ["Ga", 0.6684, 0.8337, 0.5703], ["Ga", 0.5029, 0.0004, 0.5622], ["Ga", 0.6699, 0.3348, 0.5709], ["Ga", 0.8272, 0.6608, 0.5715], ["Ga", 0.8374, 0.17, 0.5694], ["N", 0.1711, 0.6676, 0.5581], ["N", 0.3339, 0.9987, 0.5568], ["N", 0.1703, 0.1663, 0.558], ["N", 0.3357, 0.5001, 0.5566], ["N", 0.5019, 0.8327, 0.5566], ["N", 0.5032, 0.3324, 0.557], ["N", 0.6631, 0.6645, 0.5575], ["N", 0.8371, 0.0006, 0.5575], ["N", 0.6693, 0.1683, 0.5563], ["N", 0.8364, 0.5002, 0.5575], ["N", 0.9991, 0.832, 0.5584], ["N", 0.0016, 0.3355, 0.5564], ["Ga", 0.1671, 0.6663, 0.5183], ["Ga", 0.3311, 0.9998, 0.5167], ["Ga", 0.1668, 0.1666, 0.518], ["Ga", 0.3341, 0.5001, 0.5175], ["Ga", 0.4998, 0.8306, 0.5167], ["Ga", 0.5007, 0.3338, 0.5177], ["Ga", 0.6661, 0.6656, 0.518], ["Ga", 0.8343, 0.0, 0.5178], ["Ga", 0.6691, 0.1694, 0.5165], ["Ga", 0.8345, 0.5006, 0.5181], ["Ga", 0.9991, 0.8328, 0.5183], ["Ga", 0.0007, 0.3347, 0.5174], ["N", 0.0, 0.5, 0.5043], ["N", 0.1667, 0.8333, 0.5043], ["N", 0.0, 0.0, 0.5043], ["N", 0.1667, 0.3333, 0.5043], ["N", 0.3333, 0.6667, 0.5043], ["N", 0.3333, 0.1667, 0.5043], ["N", 0.5, 0.5, 0.5043], ["N", 0.6667, 0.8333, 0.5043], ["N", 0.5, 0.0, 0.5043], ["N", 0.6667, 0.3333, 0.5043], ["N", 0.8333, 0.6667, 0.5043], ["N", 0.8333, 0.1667, 0.5043], ["Ga", 0.0, 0.5, 0.4645], ["Ga", 0.1667, 0.8333, 0.4645], ["Ga", 0.0, 0.0, 0.4645], ["Ga", 0.1667, 0.3333, 0.4645], ["Ga", 0.3333, 0.6667, 0.4645], ["Ga", 0.3333, 0.1667, 0.4645], ["Ga", 0.5, 0.5, 0.4645], ["Ga", 0.6667, 0.8333, 0.4645], ["Ga", 0.5, 0.0, 0.4645], ["Ga", 0.6667, 0.3333, 0.4645], ["Ga", 0.8333, 0.6667, 0.4645], ["Ga", 0.8333, 0.1667, 0.4645], ["N", 0.1667, 0.6667, 0.4515], ["N", 0.3333, 1.0, 0.4515], ["N", 0.1667, 0.1667, 0.4515], ["N", 0.3333, 0.5, 0.4515], ["N", 0.5, 0.8333, 0.4515], ["N", 0.5, 0.3333, 0.4515], ["N", 0.6667, 0.6667, 0.4515], ["N", 0.8333, 1.0, 0.4515], ["N", 0.6667, 0.1667, 0.4515], ["N", 0.8333, 0.5, 0.4515], ["N", 0.0, 0.8333, 0.4515], ["N", 1.0, 0.3333, 0.4515], ["Ga", 0.1667, 0.6667, 0.4117], ["Ga", 0.3333, 1.0, 0.4117], ["Ga", 0.1667, 0.1667, 0.4117], ["Ga", 0.3333, 0.5, 0.4117], ["Ga", 0.5, 0.8333, 0.4117], ["Ga", 0.5, 0.3333, 0.4117], ["Ga", 0.6667, 0.6667, 0.4117], ["Ga", 0.8333, 1.0, 0.4117], ["Ga", 0.6667, 0.1667, 0.4117], ["Ga", 0.8333, 0.5, 0.4117], ["Ga", 0.0, 0.8333, 0.4117], ["Ga", 1.0, 0.3333, 0.4117], ["N", 0.0, 0.5, 0.3987], ["N", 0.1667, 0.8333, 0.3987], ["N", 0.0, 0.0, 0.3987], ["N", 0.1667, 0.3333, 0.3987], ["N", 0.3333, 0.6667, 0.3987], ["N", 0.3333, 0.1667, 0.3987], ["N", 0.5, 0.5, 0.3987], ["N", 0.6667, 0.8333, 0.3987], ["N", 0.5, 0.0, 0.3987], ["N", 0.6667, 0.3333, 0.3987], ["N", 0.8333, 0.6667, 0.3987], ["N", 0.8333, 0.1667, 0.3987], ["Ga", 0.0, 0.5, 0.359], ["Ga", 0.1667, 0.8333, 0.359], ["Ga", 0.0, 0.0, 0.359], ["Ga", 0.1667, 0.3333, 0.359], ["Ga", 0.3333, 0.6667, 0.359], ["Ga", 0.3333, 0.1667, 0.359], ["Ga", 0.5, 0.5, 0.359], ["Ga", 0.6667, 0.8333, 0.359], ["Ga", 0.5, 0.0, 0.359], ["Ga", 0.6667, 0.3333, 0.359], ["Ga", 0.8333, 0.6667, 0.359], ["Ga", 0.8333, 0.1667, 0.359], ["N", 0.1667, 0.6667, 0.346], ["N", 0.3333, 1.0, 0.346], ["N", 0.1667, 0.1667, 0.346], ["N", 0.3333, 0.5, 0.346], ["N", 0.5, 0.8333, 0.346], ["N", 0.5, 0.3333, 0.346], ["N", 0.6667, 0.6667, 0.346], ["N", 0.8333, 1.0, 0.346], ["N", 0.6667, 0.1667, 0.346], ["N", 0.8333, 0.5, 0.346], ["N", 0.0, 0.8333, 0.346], ["N", 1.0, 0.3333, 0.346], ["H", 0.3333, 1.0, 0.3253], ["H", 0.1667, 0.1667, 0.3253], ["H", 0.3333, 0.5, 0.3253], ["H", 0.5, 0.8333, 0.3253], ["H", 0.6667, 0.6667, 0.3253], ["H", 0.6667, 0.1667, 0.3253], ["H", 0.8333, 0.5, 0.3253], ["H", 0.0, 0.8333, 0.3253], ["H", 1.0, 0.3333, 0.3253], ["Ga", 0.9843, 0.488, 0.0004], ["Ga", 0.1704, 0.8305, 0.9967], ["Ga", 0.0073, 0.0026, 0.0074], ["Ga", 0.1653, 0.3437, 0.9942], ["Ga", 0.3334, 0.6642, 0.9995], ["Ga", 0.3305, 0.1673, 0.9975], ["Ga", 0.5001, 0.5006, 0.9967], ["Ga", 0.6701, 0.8506, 0.0005], ["Ga", 0.4981, 0.0018, 0.0087], ["Ga", 0.6609, 0.332, 0.9985], ["Ga", 0.8312, 0.6718, 0.9984], ["Ga", 0.8187, 0.1451, 0.9991], ["N", 0.1608, 0.6589, 0.0119], ["N", 0.329, 0.9991, 0.0131], ["N", 0.1683, 0.1762, 0.0116], ["N", 0.3332, 0.4986, 0.012], ["N", 0.4974, 0.8335, 0.0142], ["N", 0.4963, 0.3329, 0.0123], ["N", 0.6641, 0.6753, 0.0111], ["N", 0.8406, 0.9988, 0.016], ["N", 0.6674, 0.1684, 0.0135], ["N", 0.8246, 0.5013, 0.013], ["N", 0.0056, 0.8334, 0.0123], ["N", 0.989, 0.3205, 0.011], ["Ga", 0.1659, 0.6654, 0.0517], ["Ga", 0.3298, 0.9999, 0.0531], ["Ga", 0.1697, 0.1717, 0.0523], ["Ga", 0.3335, 0.4989, 0.0515], ["Ga", 0.4991, 0.8306, 0.0539], ["Ga", 0.4998, 0.334, 0.0516], ["Ga", 0.6655, 0.6668, 0.0514], ["Ga", 0.8333, 0.0002, 0.0546], ["Ga", 0.6696, 0.1702, 0.0535], ["Ga", 0.8319, 0.5002, 0.0523], ["Ga", 0.0005, 0.8307, 0.0528], ["Ga", 0.9997, 0.3312, 0.0513], ["N", 0.0, 0.5, 0.0658], ["N", 0.1667, 0.8333, 0.0658], ["N", 0.0, 0.0, 0.0658], ["N", 0.1667, 0.3333, 0.0658], ["N", 0.3333, 0.6667, 0.0658], ["N", 0.3333, 0.1667, 0.0658], ["N", 0.5, 0.5, 0.0658], ["N", 0.6667, 0.8333, 0.0658], ["N", 0.5, 0.0, 0.0658], ["N", 0.6667, 0.3333, 0.0658], ["N", 0.8333, 0.6667, 0.0658], ["N", 0.8333, 0.1667, 0.0658], ["Ga", 0.0, 0.5, 0.1055], ["Ga", 0.1667, 0.8333, 0.1055], ["Ga", 0.0, 0.0, 0.1055], ["Ga", 0.1667, 0.3333, 0.1055], ["Ga", 0.3333, 0.6667, 0.1055], ["Ga", 0.3333, 0.1667, 0.1055], ["Ga", 0.5, 0.5, 0.1055], ["Ga", 0.6667, 0.8333, 0.1055], ["Ga", 0.5, 0.0, 0.1055], ["Ga", 0.6667, 0.3333, 0.1055], ["Ga", 0.8333, 0.6667, 0.1055], ["Ga", 0.8333, 0.1667, 0.1055], ["N", 0.1667, 0.6667, 0.1185], ["N", 0.3333, 1.0, 0.1185], ["N", 0.1667, 0.1667, 0.1185], ["N", 0.3333, 0.5, 0.1185], ["N", 0.5, 0.8333, 0.1185], ["N", 0.5, 0.3333, 0.1185], ["N", 0.6667, 0.6667, 0.1185], ["N", 0.8333, 1.0, 0.1185], ["N", 0.6667, 0.1667, 0.1185], ["N", 0.8333, 0.5, 0.1185], ["N", 0.0, 0.8333, 0.1185], ["N", 1.0, 0.3333, 0.1185], ["Ga", 0.1667, 0.6667, 0.1583], ["Ga", 0.3333, 1.0, 0.1583], ["Ga", 0.1667, 0.1667, 0.1583], ["Ga", 0.3333, 0.5, 0.1583], ["Ga", 0.5, 0.8333, 0.1583], ["Ga", 0.5, 0.3333, 0.1583], ["Ga", 0.6667, 0.6667, 0.1583], ["Ga", 0.8333, 1.0, 0.1583], ["Ga", 0.6667, 0.1667, 0.1583], ["Ga", 0.8333, 0.5, 0.1583], ["Ga", 0.0, 0.8333, 0.1583], ["Ga", 1.0, 0.3333, 0.1583], ["N", 0.0, 0.5, 0.1713], ["N", 0.1667, 0.8333, 0.1713], ["N", 0.0, 0.0, 0.1713], ["N", 0.1667, 0.3333, 0.1713], ["N", 0.3333, 0.6667, 0.1713], ["N", 0.3333, 0.1667, 0.1713], ["N", 0.5, 0.5, 0.1713], ["N", 0.6667, 0.8333, 0.1713], ["N", 0.5, 0.0, 0.1713], ["N", 0.6667, 0.3333, 0.1713], ["N", 0.8333, 0.6667, 0.1713], ["N", 0.8333, 0.1667, 0.1713], ["Ga", 0.0, 0.5, 0.2111], ["Ga", 0.1667, 0.8333, 0.2111], ["Ga", 0.0, 0.0, 0.2111], ["Ga", 0.1667, 0.3333, 0.2111], ["Ga", 0.3333, 0.6667, 0.2111], ["Ga", 0.3333, 0.1667, 0.2111], ["Ga", 0.5, 0.5, 0.2111], ["Ga", 0.6667, 0.8333, 0.2111], ["Ga", 0.5, 0.0, 0.2111], ["Ga", 0.6667, 0.3333, 0.2111], ["Ga", 0.8333, 0.6667, 0.2111], ["Ga", 0.8333, 0.1667, 0.2111], ["N", 0.1667, 0.6667, 0.2241], ["N", 0.3333, 1.0, 0.2241], ["N", 0.1667, 0.1667, 0.2241], ["N", 0.3333, 0.5, 0.2241], ["N", 0.5, 0.8333, 0.2241], ["N", 0.5, 0.3333, 0.2241], ["N", 0.6667, 0.6667, 0.2241], ["N", 0.8333, 1.0, 0.2241], ["N", 0.6667, 0.1667, 0.2241], ["N", 0.8333, 0.5, 0.2241], ["N", 0.0, 0.8333, 0.2241], ["N", 1.0, 0.3333, 0.2241], ["H", 0.3333, 1.0, 0.2448], ["H", 0.1667, 0.1667, 0.2448], ["H", 0.3333, 0.5, 0.2448], ["H", 0.5, 0.8333, 0.2448], ["H", 0.6667, 0.6667, 0.2448], ["H", 0.6667, 0.1667, 0.2448], ["H", 0.8333, 0.5, 0.2448], ["H", 0.0, 0.8333, 0.2448], ["H", 1.0, 0.3333, 0.2448], ["Y", 0.5348, 0.3374, 0.6374], ["Ba", 0.0707, 0.2159, 0.758], ["O", 0.9717, 0.0254, 0.9054], ["O", 0.9507, 0.4703, 0.964], ["Y", 0.6148, 0.863, 0.7481], ["O", 0.4871, 0.4713, 0.6084], ["Y", 0.7244, 0.2104, 0.7597], ["O", 0.6215, 0.111, 0.8024], ["O", 0.3392, 0.4466, 0.7748], ["O", 0.4369, 0.1016, 0.9092], ["Ba", 0.4798, 0.9382, 0.9403], ["O", 0.0119, 0.5185, 0.8495], ["O", 0.1682, 0.3418, 0.6062], ["Y", 0.2731, 0.5821, 0.7503], ["O", 0.8517, 0.1479, 0.8617], ["Y", 0.3824, 0.5463, 0.932], ["O", 0.3644, 0.663, 0.6081], ["O", 0.144, 0.8468, 0.6635], ["O", 0.0244, 0.0904, 0.7002], ["Y", 0.6678, 0.115, 0.6914], ["Y", 0.1959, 0.1995, 0.6305], ["O", 0.1354, 0.5885, 0.78], ["Y", 0.4689, 0.2838, 0.9343], ["Y", 0.8604, 0.8755, 0.6995], ["Ba", 0.259, 0.0928, 0.7084], ["O", 0.3442, 0.7534, 0.8494], ["O", 0.6468, 0.3117, 0.9619], ["Ba", 0.7619, 0.8306, 0.9303], ["O", 0.9966, 0.6303, 0.9137], ["O", 0.5185, 0.7597, 0.9125], ["O", 0.8391, 0.162, 0.6616], ["O", 0.3051, 0.1387, 0.9618], ["Y", 0.4404, 0.7903, 0.6935], ["Y", 0.8902, 0.8687, 0.7812], ["O", 0.4747, 0.9638, 0.6675], ["O", 0.0219, 0.4806, 0.6662], ["O", 0.6585, 0.3762, 0.7631], ["O", 0.6739, 0.9071, 0.7025], ["Ba", 0.8107, 0.5892, 0.867], ["O", 0.2168, 0.5667, 0.9075], ["O", 0.3384, 0.3491, 0.9091], ["O", 0.0671, 0.981, 0.755], ["O", 0.1989, 0.8249, 0.9605], ["O", 0.1833, 0.4096, 0.7193], ["Y", 0.1392, 0.6139, 0.9442], ["Ba", 0.1918, 0.8346, 0.7649], ["O", 0.9545, 0.9995, 0.8211], ["Y", 0.88, 0.97, 0.8643], ["O", 0.923, 0.2852, 0.7899], ["Ba", 0.7082, 0.4488, 0.7057], ["Y", 0.8392, 0.333, 0.6341], ["Y", 0.3299, 0.9793, 0.6398], ["O", 0.6735, 0.3232, 0.6077], ["O", 0.6712, 0.2934, 0.6653], ["Y", 0.5215, 0.73, 0.8666], ["Y", 0.1932, 0.5133, 0.6334], ["O", 0.5091, 0.4946, 0.9597], ["Y", 0.0155, 0.2886, 0.691], ["Ba", 0.4666, 0.2332, 0.8032], ["O", 0.0082, 0.0091, 0.611], ["Y", 0.4198, 0.3419, 0.8676], ["O", 0.1947, 0.3432, 0.6612], ["Ba", 0.1547, 0.9558, 0.9179], ["Ba", 0.21, 0.4765, 0.8212], ["O", 0.4654, 0.6393, 0.7237], ["Y", 0.8114, 0.1005, 0.8151], ["Y", 0.1378, 0.9535, 0.8307], ["O", 0.9928, 0.7736, 0.8021], ["O", 0.9124, 0.7027, 0.7042], ["Y", 0.0749, 0.6705, 0.69], ["O", 0.0889, 0.8379, 0.868], ["O", 0.7075, 0.7222, 0.7563], ["O", 0.8316, 0.173, 0.6061], ["O", 0.6645, 0.8446, 0.6074], ["O", 0.7111, 0.992, 0.972], ["O", 0.0133, 0.4982, 0.6089], ["Y", 0.5306, 0.503, 0.7541], ["O", 0.6389, 0.8873, 0.8337], ["O", 0.5652, 0.0451, 0.7328], ["Y", 0.4583, 0.8869, 0.8126], ["O", 0.3595, 0.687, 0.9629], ["O", 0.5586, 0.507, 0.6643], ["O", 0.1728, 0.8503, 0.6083], ["O", 0.4441, 0.3568, 0.7199], ["Y", 0.8214, 0.0088, 0.6313], ["Y", 0.1515, 0.6737, 0.8748], ["O", 0.1727, 0.391, 0.9584], ["O", 0.7943, 0.0115, 0.771], ["O", 0.8089, 0.6556, 0.6083], ["O", 0.6572, 0.4182, 0.9062], ["O", 0.7345, 0.7657, 0.8787], ["O", 0.3137, 0.9697, 0.8079], ["O", 0.8388, 0.2726, 0.719], ["O", 0.3362, 0.165, 0.6595], ["O", 0.6017, 0.3541, 0.8459], ["O", 0.388, 0.6362, 0.6631], ["Ba", 0.0669, 0.2839, 0.9069], ["O", 0.3514, 0.1602, 0.6081], ["Y", 0.9756, 0.8037, 0.6308], ["Y", 0.3731, 0.4618, 0.6914], ["Y", 0.8062, 0.5096, 0.9395], ["O", 0.2479, 0.7302, 0.7173], ["O", 0.8384, 0.6929, 0.9619], ["O", 0.4329, 0.7828, 0.7739], ["Y", 0.5546, 0.6545, 0.6326], ["Ba", 0.6402, 0.1889, 0.8732], ["Ba", 0.9037, 0.507, 0.8014], ["O", 0.4195, 0.5196, 0.8528], ["O", 0.8317, 0.8458, 0.6561], ["O", 0.2682, 0.1788, 0.843]]}, "definitions": "The barrier for holes is the channel's valence edge less the insulator's, and that for electrons is the insulator's conduction edge less the channel's. By our own rule, the glass's valence edge passes over one filled level for every 20 anions, which in oxides usually puts it 0.2 to 0.7 eV under the highest, and with nitrogen can put it further. Its conduction edge passes over up to as many empty levels that are spread over fewer than ten atoms.", "run_times": ["r²SCAN and HSE06 on the channel's crystal (4 atoms): 11 s on 16 vCPUs (Intel Xeon).", "melt, quench and vibrations of the glass with PET-MAD, 6 runs (94 atoms): 1,695 to 3,672 s each on 4 vCPUs (AMD EPYC).", "r²SCAN relaxation of the glass in the DFT code, 6 runs (94 atoms): 184 to 677 s each on 16 vCPUs (Intel Xeon).", "levels of the glass in the DFT code, once with HSE06 and twice with dielectric-dependent PBE0, 6 runs (94 atoms): 364 to 770 s each on 16 vCPUs (Intel Xeon).", "melt and quench of the insulator on the channel with PET-MAD, 10 runs (278 atoms): 1,029 to 1,804 s each on 16 vCPUs (AMD EPYC).", "r²SCAN relaxation of the stack in the DFT code, 10 runs (368 atoms): 343 to 2,339 s each on 16 vCPUs (Intel Xeon)."]}